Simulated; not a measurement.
{"title": "On bare amorphous Al₂O₃, PCl₃ hands one Cl to one Al atom, while the rest of it bonds to an O atom", "sort": "barrier of a ligand's transfer to an oxide", "process": "A model of a step in thermal atomic layer etching. Materials and reagents are varied systematically, so this pair needn't be a known or workable etch.", "equation": "O* + PCl₃ → O–PCl₂* + Cl*", "notation": "A star marks what is bound to the surface. Each gas is the one written molecule, though some would condense or form dimers, as those of Al and Ga do strongly.", "surface": "bare amorphous Al₂O₃. The reacting atom is one of the top Al atoms, chosen for its low coordination. It starts with 3 O as neighbours. Only paths that hand the ligand to that atom were searched.", "series": [{"series": "On oxides, PCl₃ hands one Cl to a metal atom, while the rest of it bonds to an O atom", "what_changes": "the surface", "here": "bare amorphous Al₂O₃"}, {"series": "On bare amorphous Al₂O₃, a reagent hands one Cl to one Al atom, while the rest of it bonds to an O atom", "what_changes": "the reagent", "here": "PCl₃"}], "method": {"slab": "The slab was cut from a glass that the learned potential PET-MAD-S 1.6 quenched from the melt, and that r²SCAN+rVV10 relaxed to zero stress. Its lower part is held, and carries three split water molecules. That potential placed the water, and annealed the slab, and r²SCAN+rVV10 then chose among several forms. For this record DFT relaxed all but the 52 held atoms of the slab's 99 (Al₃₆H₆O₅₇), in a periodic cell of 10.36 by 10.70 Å at 90° (1.11 nm²) that is 27.5 Å high.", "dft": "Plane-wave PAW DFT, with a cutoff of 540 eV (around which the plane waves fade out), the Γ point alone, Gaussian smearing of 0.02 eV and a dipole correction. Each gas is one molecule in a box, at the same cutoff. Structures were converged on r²SCAN+rVV10's own forces, to 0.03 eV/Å unless a doubt says otherwise, by our optimiser, in which a learned potential only chooses the next point. Each energy is then a single point with a search for lower electronic states, magnetic ones included. The values in HSE06-D3(BJ), rev-vdW-DF2, RPBE and ωB97M-V are such single points on r²SCAN+rVV10's structures, and not those methods' own minima or saddles. RPBE has no dispersion term, so can put a state that dispersion binds, as it does a large adsorbed molecule, far too high.", "search": "Paths were searched with the potential PET-MAD (PET-MAD-S 1.6, learned from r²SCAN without spin), with D3(BJ) added. From 24 choices of reacting atoms it relaxed 224 poses with the bonds half made, tried to climb from 35 of them to saddles, and drove the bonds from 20 other starts, and found 18 paths, repeats included. The choices were of these sorts: P goes to a bridging O of the same Al atom; P goes to a bridging O that isn't bonded to that Al atom. One of the lowest paths was then tried in DFT. A lower path, or another reaction altogether, may exist. Any barrier between the gas and the path's start wasn't searched for in DFT.", "zero_point_terms": "They are harmonic, from the vibrations of 9 atoms at and around the reacting bonds, with all the others held."}, "known_errors": ["This sort of step hasn't been checked against measurements on surfaces.", "A search with twice the effort and another seed led DFT to a highest saddle or a product over 0.1 eV lower in 8 of 28 repeated cases (by up to 1.19 eV), and to another sort of outcome in 3. On bare oxides alone, it found a lower one in 4 of 7. A finer k-mesh changed 14 cases' energies by 0.003 eV on average (0.4% of their mean size), and by at most 0.01.", "Molecules and crystals passed our check of the changes between like cases, against measured or tabulated enthalpies, which include the vibrations that these energies lack. r²SCAN+rVV10's mean errors, with their shares of the enthalpies' mean size, were 0.17 eV (5%) for 19 sublimations of halides, 0.10 eV (9%) for 13 gaseous dimers and adducts, 0.31 eV (33%) for 9 gas reactions that each exchange two to four F for Cl (half of it from InF₃ alone) and 0.33 eV (35%) for 4 reactions that form gaseous acetylacetonates. In the first two groups its values mostly lie above the enthalpies. On r²SCAN+rVV10's structures the four shares were 4, 8, 50 and 52% in HSE06-D3(BJ); 11, 10, 39 and 46% in rev-vdW-DF2; 43, 42, 41 and 53% in RPBE; 4, 5, 35 and 24% in ωB97M-V.", "Energies are electronic ones, extrapolated to no smearing, with no zero-point, thermal or entropy terms and no spin–orbit coupling. They hold for this slab and coverage, and the slab's size wasn't varied for this case.", "Products in which the halogen has also taken the site of one of the surface's O weren't sought, so the series leave out the few that turned up. "], "doubts": ["This is one patch of 1.1 nm² of one glass, whose sites differ from each other and from other patches'."], "reacting_bonds": {"site_and_mechanism": "P goes to a bridging O of the same Al atom", "bonds_to_form": ["Cl103–Al88", "P100–O71"], "bonds_to_break": ["P100–Cl103"], "bonds_free_to_break_or_stay": ["O71–Al88"]}, "outcome": "No barrier was found along this path. DFT followed it downhill to the reacted state. It starts 0.17 eV below the reactants apart, with the gas's nearest atom 3.7 Å from one of the surface's. The gas can also stay whole, as the adsorbed complex, and the barrier from that is unknown.", "values": [{"quantity": "barrier from the path's start to its end", "definition": "No saddle was found, in r²SCAN+rVV10. The other methods didn't test that.", "eV": {"r²SCAN+rVV10": 0.0}}, {"quantity": "adsorption energy", "definition": "The energy of the adsorbed complex less that of the reactants apart. It's negative where the gas binds, before it reacts. Only places near the reacting sites were searched.", "eV": {"r²SCAN+rVV10": -0.8, "HSE06-D3(BJ)": -0.86, "rev-vdW-DF2": -0.74, "RPBE": -0.18, "ωB97M-V": -0.72}, "agreement": "The slab's 4 methods with dispersion agree on the sign, and span 0.14 eV, or 18% of r²SCAN+rVV10's value. RPBE, without dispersion, has the same sign as r²SCAN+rVV10.", "zero_point_term_to_add_eV": {"r²SCAN+rVV10": 0.02}}, {"quantity": "reaction energy", "definition": "The energy of the path's end less that of the reactants apart. It's negative where the step releases energy. The product is the minimum in which this path ends, and may not be the lowest.", "eV": {"r²SCAN+rVV10": -2.28, "HSE06-D3(BJ)": -2.4, "rev-vdW-DF2": -2.02, "RPBE": -1.16, "ωB97M-V": -2.36}, "agreement": "The slab's 4 methods with dispersion agree on the sign, and span 0.38 eV, or 17% of r²SCAN+rVV10's value. RPBE, without dispersion, has the same sign as r²SCAN+rVV10.", "zero_point_term_to_add_eV": {"r²SCAN+rVV10": 0.03}}, {"quantity": "reaction energy to the lowest product found", "definition": "The same equation's energy, to a product that DFT relaxed from a given start, which was adapted from a like gas's structure on this face. No path to that product is given. This case's series take this value. Its route or site: P goes to a bridging O of the same Al atom. In it O71 is bonded to P100, Al88 and Al89; Al88 is bonded to O82, O61, O71, O50 and O56; P100 is bonded to O71, Cl102 and Cl101; Cl103 is bonded to Al75. In that product the ligand is mainly on another metal atom than the reacting one.", "eV": {"r²SCAN+rVV10": -3.05, "HSE06-D3(BJ)": -3.15, "rev-vdW-DF2": -2.81, "RPBE": -1.88, "ωB97M-V": -3.19}, "agreement": "The slab's 4 methods with dispersion agree on the sign, and span 0.38 eV, or 12% of r²SCAN+rVV10's value. RPBE, without dispersion, has the same sign as r²SCAN+rVV10."}], "states": {"about": "All of these are r²SCAN+rVV10's, unless a key names another method. An atom's number is its place in the cell, and a bonded neighbour is any atom within about 1.3 times the sum of the covalent radii, which at a saddle can be a mere contact. Energies count from the surface before the step, with any arriving gas far away. A slab's gap and edges are those of the whole thin slab at its k-points, surface states and underside included, so they aren't the material's own. Where a molecule has no bound empty level, its LUMO is a state of its box. The dipole is the whole cell's, and is positive where its positive end is on top.", "in_order": [{"state": "the surface before the step", "is": "a minimum", "lengths_Å": {"O71–Al88": 1.67}, "bonded_neighbours_Å": {"O71": "Al88 1.67, Al89 1.77", "Al88": "O71 1.67, O82 1.67, O61 1.76"}, "bader_charges_e": {"O71": -1.68, "Al88": 2.54}, "gap_eV": {"r²SCAN+rVV10": 4.33, "HSE06-D3(BJ)": 5.39}, "band_edges_from_the_vacuum_eV": {"r²SCAN+rVV10": {"highest_filled": -7.2, "lowest_empty": -2.87}, "HSE06-D3(BJ)": {"highest_filled": -8.03, "lowest_empty": -2.64}}, "dipole_e_Å": -0.65}, {"state": "the arriving gas", "is": "a molecule of PCl₃", "lengths_Å": {"P100–Cl103": 2.06}, "bonded_neighbours_Å": {"P100": "Cl102 2.06, Cl101 2.06, Cl103 2.06", "Cl103": "P100 2.06"}, "bader_charges_e": {"P100": 1.64, "Cl103": -0.55}, "homo_lumo_gap_eV": {"r²SCAN+rVV10": 5.21, "HSE06-D3(BJ)": 6.04}}, {"state": "the adsorbed complex", "is": "a minimum off the path, the lowest that was found with the gas whole, which may lie at another site", "energy_eV": -0.8, "lengths_Å": {"P100–Cl103": 2.22, "Cl103–Al88": 2.35, "P100–O71": 2.3}, "bonded_neighbours_Å": {"O71": "Al88 1.71, Al89 1.80", "Al88": "O82 1.68, O71 1.71, O61 1.78, Cl103 2.35", "P100": "Cl101 2.04, Cl102 2.11, Cl103 2.22", "Cl103": "P100 2.22, Al88 2.35"}, "bader_charges_e": {"O71": -1.59, "Al88": 2.56, "P100": 1.53, "Cl103": -0.57, "sum over the atoms from the gas": -0.1}, "gap_eV": {"r²SCAN+rVV10": 3.58, "HSE06-D3(BJ)": 4.52}, "dipole_e_Å": -0.67}, {"state": "the path's start", "is": "no minimum, but the point from which DFT's free relaxation began, as the potential's search placed it", "energy_eV": -0.17, "lengths_Å": {"Cl103–Al88": 3.69, "P100–O71": 4.03, "P100–Cl103": 2.07, "O71–Al88": 1.67}}, {"state": "the path's end", "is": "a minimum", "energy_eV": -2.28, "lengths_Å": {"Cl103–Al88": 2.13, "P100–O71": 1.65, "P100–Cl103": 3.21, "O71–Al88": 1.84}, "bonded_neighbours_Å": {"O71": "P100 1.65, Al88 1.84, Al89 2.06", "Al88": "O82 1.72, O61 1.77, O71 1.84, Cl103 2.13", "P100": "O71 1.65, Cl101 2.06, Cl102 2.10", "Cl103": "Al88 2.13"}, "bader_charges_e": {"O71": -1.64, "Al88": 2.56, "P100": 1.85, "Cl103": -0.82, "sum over the atoms from the gas": -0.07}, "gap_eV": {"r²SCAN+rVV10": 4.43, "HSE06-D3(BJ)": 5.5}, "dipole_e_Å": -0.57, "other_bonds_since_the_reactants": "Al58–O82 formed"}]}, "structures": {"about": "Positions in Å of the reacting groups and the atoms that hold them, with the vacuum along +z. The minima and saddles are r²SCAN+rVV10's. The slab is periodic in its plane, so two bonded atoms may be printed a cell apart.", "the path's start": "O61 11.07 5.59 14.82; O71 8.77 6.79 16.12; O82 11.56 8.14 15.58; Al88 10.36 6.97 15.67; Al89 7.72 5.73 15.15; P100 8.85 6.93 20.15; Cl101 9.37 7.54 22.04; Cl102 8.31 4.98 20.54; Cl103 10.73 6.64 19.33", "the path's end": "O61 11.06 5.55 14.87; O71 8.84 6.70 16.32; O82 11.22 8.23 14.87; Al88 10.61 6.95 15.85; Al89 7.61 5.62 15.07; P100 8.49 6.68 17.93; Cl101 9.21 4.85 18.56; Cl102 6.48 6.10 17.75; Cl103 11.68 7.05 17.69"}, "run_times": ["search for a molecule's low forms with the learned potential OrbMol-v2 (4 atoms): 13 s on 8 vCPUs (Intel Xeon).", "search for the step's paths with the learned potential PET-MAD and D3(BJ) (103 atoms): 4,351 s on 16 vCPUs (AMD EPYC).", "r²SCAN+rVV10 relaxation, with the learned potential PET-MAD choosing the steps, 9 runs (99 to 103 atoms): 37 to 90 s each on 16 vCPUs (AMD EPYC, AMD EPYC 9755, Intel Xeon).", "r²SCAN+rVV10 single point, with a search for lower electronic states, 11 runs (99 to 103 atoms): 37 to 92 s each on 16 vCPUs (AMD EPYC, AMD EPYC 9755, Intel Xeon, Intel Xeon 6975P-C).", "r²SCAN+rVV10 relaxation of a molecule in the DFT code, with the learned potential PET-MAD choosing the steps (4 atoms): 23 s on 8 vCPUs (AMD EPYC).", "r²SCAN+rVV10 single point of a molecule in the DFT code, with a search for lower electronic states (4 atoms): 28 s on 8 vCPUs (AMD EPYC).", "r²SCAN+rVV10 search for saddles and their ends in the DFT code, with the learned potential PET-MAD choosing the steps (103 atoms): 267 s on 16 vCPUs (Intel Xeon).", "search for the lowest product with the learned potential PET-MAD and D3(BJ) (103 atoms): 768 s on 16 vCPUs (AMD EPYC).", "rev-vdW-DF2 single point, with a search for lower electronic states, 3 runs (99 to 103 atoms): 42 to 89 s each on 16 vCPUs (Intel Xeon, Intel Xeon 6975P-C).", "RPBE single point, with a search for lower electronic states, 3 runs (99 to 103 atoms): 19 to 49 s each on 16 vCPUs (AMD EPYC, AMD EPYC 9755, Intel Xeon).", "HSE06-D3(BJ) single point, with a search for lower electronic states, 2 runs (103 atoms): 13 to 15 s each on one H100.", "ωB97M-V single point, with a search for lower electronic states, 2 runs (103 atoms): 23 to 24 s each on one H100.", "rev-vdW-DF2 single point of a molecule in the DFT code, with a search for lower electronic states (4 atoms): 19 s on 8 vCPUs (Intel Xeon).", "RPBE single point of a molecule in the DFT code, with a search for lower electronic states (4 atoms): 11 s on 8 vCPUs (Intel Xeon).", "HSE06-D3(BJ) single point of a molecule in the DFT code, with a search for lower electronic states (4 atoms): 16 s on 8 vCPUs (AMD EPYC).", "ωB97M-V single point of a molecule in the DFT code, with a search for lower electronic states (4 atoms): 55 s on 8 vCPUs (Intel Xeon).", "HSE06-D3(BJ) single point, with a search for lower electronic states (99 atoms): 15 s on one H200.", "ωB97M-V single point, with a search for lower electronic states (99 atoms): 17 s on one H200.", "rev-vdW-DF2 single points on 2 structures in the DFT code, with a search for lower electronic states (103 atoms): 89 s on 16 vCPUs (Intel Xeon).", "RPBE single points on 2 structures in the DFT code, with a search for lower electronic states (103 atoms): 43 s on 16 vCPUs (AMD EPYC).", "HSE06-D3(BJ) single points on 2 structures in the DFT code, with a search for lower electronic states (103 atoms): 38 s on one H100.", "ωB97M-V single points on 2 structures in the DFT code, with a search for lower electronic states (103 atoms): 56 s on one H100.", "r²SCAN+rVV10 force constants by finite differences in the DFT code, 3 runs (99 to 103 atoms): 320 to 930 s each on 16 vCPUs (AMD EPYC, Intel Xeon).", "r²SCAN+rVV10 force constants by finite differences in the DFT code (4 atoms): 55 s on 8 vCPUs (AMD EPYC)."]}